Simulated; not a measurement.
{"formula": "ScRu2Al2", "space_group": "P4/mbm", "property": "plasma frequency and Fermi velocity", "method": {"name": "r²SCAN", "program": "The DFT code and BoltzTraP2 26.3.1", "known_error": "In our tests on 28 metals, its plasma frequencies missed the measured ones by 13% in the median and were mostly too high, most of all in the magnets Fe and FeSn, at 1.7 and 2.6 times the measured."}, "notes": ["BoltzTraP2 interpolated the bands from 336 irreducible k-points. The sums over the Fermi surface are at 300 K, without spin–orbit coupling. The plasma frequency is Drude's, unscreened. All electrons are taken to have one mean free path λ, which isn't calculated. Correlations that make electrons heavier are left out."], "structure": {"cell": {"a": 7.061, "c": 3.068}, "sites": [["Sc", "2a", 0, 0, 0], ["Ru", "4g", 0.1545, 0.6545, 0], ["Al", "4h", 0.3598, 0.8598, 0.5]], "relaxed_in": "r²SCAN", "starting_structure": "a calculated one from the Alexandria database"}, "values": {"plasma_frequency_eV": 3.79, "rms_fermi_velocity_1e5_m_per_s": 4.99, "resistivity_times_mean_free_path_1e-16_ohm_m2": 18.1, "lowest_plasma_frequency_eV": 3.77, "highest_plasma_frequency_eV": 3.83, "resistivity_times_mean_free_path_along_best_axis_1e-16_ohm_m2": 15.1, "resistivity_times_mean_free_path_along_worst_axis_1e-16_ohm_m2": 20.1}, "ground_state": {"method": "r²SCAN", "program": "dft", "energy_above_hull_meV_per_atom": 86, "magnetic_order": "none"}, "notes_on_the_results": {"notes": ["The plasma frequency is 3.77 eV in the ab plane and 3.83 along c, with a root mean square of 3.79. On their own k-mesh, these sums have 0.34 states per eV and atom at the Fermi level.", "The resistivity times λ is 20.1 × 10⁻¹⁶ Ω m² in the ab plane and 15.1 along c, with a harmonic mean of 18.1."]}, "run_times": {"this_property": ["r²SCAN single point with band energies (10 atoms, 288 k-points, bands at 66 k-points): 18 s on 4 vCPUs (Intel Xeon).", "r²SCAN single point with band energies, 4 runs (10 atoms, 288 k-points): from 8 s (bands at 150 k-points) to 14 s (bands at 320 k-points) on 16 vCPUs (Intel Xeon), summing to 40 s.", "BoltzTraP2, band interpolation and Boltzmann transport, 3 runs (10 atoms, 6 bands): from 5 s (66 irreducible k-points) to 7 s (336 irreducible k-points) on 4 vCPUs (AMD EPYC), summing to 17 s.", "Together these used 13 vCPU-minutes."]}}